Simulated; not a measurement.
{"film": "amorphous HfSiO₄", "guest": "Sc", "method": "Plane-wave PAW DFT in our DFT code, at Γ, in fixed periodic cells with one added atom of the guest. Many starts were proposed by a learned potential, and r²SCAN found every structure here, with a cutoff of 330 eV, coarse grids and a held total spin. Energies are single points at those structures, with a free spin and the program's search for lower electronic states, in r²SCAN, r²SCAN+rVV10 and PBEsol at 570 eV, and in HSE06 and DD-PBE0 at 510 eV. (The cutoffs are smooth, and the program's warnings quote their upper ends, 10% higher.) Another method may prefer another site, spin or path than r²SCAN's. DD-PBE0 is PBE0 with 1/ε∞ of exact exchange, here 0.33. A full shell with a wide gap was tested for a magnetic state only in r²SCAN. There is no spin–orbit coupling, and no thermal or zero-point term. A cell's highest filled and lowest empty Kohn–Sham levels are given where they lie at the guest, shifted for its images, which can put them outside the gap.", "cells": "The film is modelled by 6 periodic cells, with no surface, which were chosen from 8 for a low energy, a wide gap and few dangling bonds. First the learned potential PET-MAD-S 1.6 quenched them from the melt at a median rate of about 70 K/ps, with springs to keep hot anions from pairing. r²SCAN, in an earlier build of our DFT code, then aged each by keeping whichever of over 100 local disturbances lowered it, and r²SCAN+rVV10 relaxed it to zero stress. This record uses 3 of them.", "check_against_measurements": "We found no measured energy of solution or charge level to check these against. Ten ions' bonds in silica, two silicate glasses and As₂Se₃ were a mean of 3.7% from those in X-ray absorption, and mostly too long, which missed our mark of 3%. The measured ions have compensating charges nearby, which these lack, and six are in a glass of another composition.", "known_errors": "Cells scatter by a median 0.14 eV, and in 10 trials another seed's first search moved the stablest energy by a mean of 0.15 eV (each about 6% of a typical one), and at worst by 0.65 eV. In cells four times as large, 9 energies at charge +1 moved by a mean of 0.02 eV (about 1%), 16 at +2 by 0.10 eV (2%), and 10 at higher charges by 0.25 eV (5%), and at worst by 0.53 eV. About a tenth of charged sites have a potential that is centred away from the guest, and can be further off. VASP's r²SCAN, at the same structures, differed from 21 energies of solution by a mean of 0.04 eV (1.5%). A search twice as hard found a site over 0.1 eV lower for 16 of 81 charges, and ended that much higher for 3. Real films have rarer and deeper sites, and other defects, than a few small cells do, and their density may differ.", "film_alone": {"atoms_in_a_cell": {"Hf": 18, "O": 72, "Si": 18}, "density_g_per_cm3": 5.52, "r²SCAN_permittivity_at_Γ_as_a_median_of_three_cells": {"static": 8.7, "optical": 3.03}, "gap_at_Γ_eV": {"r²SCAN": 4.81, "r²SCAN+rVV10": 4.77, "PBEsol": 4.25, "HSE06": 5.96, "DD-PBE0": 7.52}}, "definitions": "An energy of solution is that of moving one atom from its own crystal (hcp Sc, relaxed in each semilocal method on a dense mesh), or from the vacuum, to the lowest site found in a cell. Any electrons go to or from the middle of that method's gap. A real contact sets another Fermi level, and each eV higher adds the charge × 1 eV, so a negative energy needn't mean that the metal dissolves. A charge is the whole cell's, and needn't be the guest's oxidation state. Its images are corrected by Kumagai and Oba's scheme. Charges from 0 to +3 were tried. A learned potential relaxed over 100 starts in a cell, in its voids and its bonds, and at each charge r²SCAN relaxed the lowest few and some others. In cell 1 r²SCAN also started from low sites found there for Hf, Ga and Rh. In cell 2 r²SCAN also started from low sites found there for Au and Sb. In cell 3 r²SCAN also started from low sites found there for V, Au and Zr. The guest replaces no atom, so a slow reaction with the film could end lower. A charge has values only if r²SCAN leaves no loose electron, hole or spin in the film in at least half of the cells, though the film's own bonds may take up or give a pair of electrons. A level under 0 or over the gap lies in a band. Two of the film's atoms count as bonded up to 0.33 Å over their covalent radii's sum, unless both are Si, Ge, B or P and they share two or more N, O or C neighbours. A bond is listed as broken or made only if their distance also changes by over 0.5 Å, and a metal's contacts with metals, Si or Ge aren't listed.", "stablest_charge_at_mid-gap": {"r²SCAN": "+3", "r²SCAN+rVV10": "+3", "PBEsol": "+3", "HSE06": "+3", "DD-PBE0": "+3"}, "its_mean_energy_of_solution_eV": {"from_its_crystal": {"r²SCAN": -4.2, "r²SCAN+rVV10": -4.4, "PBEsol": -3.83}, "from_the_free_atom": {"r²SCAN": -8.21, "r²SCAN+rVV10": -8.59, "PBEsol": -8.36, "HSE06": -8.35, "DD-PBE0": -8.7}}, "references'_moments_μB": {"the_free_atom": 1.0, "an_atom_of_its_crystal": {"r²SCAN": 0.7, "r²SCAN+rVV10": 0.7, "PBEsol": 0.0}}, "mean_charge_levels_over_the_valence_edge_eV": {"r²SCAN": {"+3/+1": 3.25, "+1/0": 4.22}, "r²SCAN+rVV10": {"+3/+1": 3.24, "+1/0": 4.18}, "PBEsol": {"+3/+1": 2.85, "+1/0": 3.9}, "HSE06": {"+3/+1": 4.07, "+1/0": 5.14}, "DD-PBE0": {"+3/+1": 5.0, "+1/0": 6.07}}, "methods_agree_on": {"the_stablest_charge": true, "the_sign_from_its_crystal": true, "the_sign_from_the_free_atom": true}, "by_charge": {"0": {"mean_from_its_crystal_eV": {"r²SCAN": -0.68, "r²SCAN+rVV10": -0.9, "PBEsol": -0.59}, "mean_from_the_free_atom_eV": {"r²SCAN": -4.69, "r²SCAN+rVV10": -5.09, "PBEsol": -5.12, "HSE06": -4.01, "DD-PBE0": -3.92}, "r²SCAN_lowest_sites": {"cell 1": {"from_its_crystal_eV": -0.94, "film's_bonds_changed": {"broken": {"Hf–O": 4, "Si–O": 2}, "made": {"Hf–O": 4}}, "neighbours_Å": "O 1.99, O 1.99, O 2.32, O 2.36, Si 2.66, O 2.93", "guest's_Bader_charge_e": 1.99, "cell's_moment_μB": 1.0, "atoms_within_3.6_Å_of_the_guest_xyz": "O -1.27 0.83 1.28; O 0.47 1.78 -0.76; O 1.74 -1.13 -1.03; O 0.20 -2.26 0.65; Si 1.65 0.05 2.09; O -2.64 -1.16 -0.52; O -0.15 -0.56 -3.11; Si -1.39 2.27 1.95; Si 0.14 3.31 -0.40; O -2.38 0.59 -2.40; O 2.77 -1.23 1.66; Si 2.94 -0.39 -1.86; Hf 2.26 -2.68 0.22"}, "cell 2": {"from_its_crystal_eV": -0.64, "film's_bonds_changed": {"broken": {"Si–O": 1}, "made": {"Hf–O": 1}}, "neighbours_Å": "O 1.96, O 2.08, O 2.22, O 2.29, O 2.52", "guest's_Bader_charge_e": 1.89, "cell's_moment_μB": 1.0, "guest's_Hirshfeld_moment_μB": 0.35, "atoms_within_3.6_Å_of_the_guest_xyz": "O 1.32 0.50 1.37; O -0.53 1.52 -1.31; O -1.57 0.59 1.45; O 0.28 -2.20 -0.60; O -2.01 -1.53 -0.07; Hf 2.43 1.86 0.16; Si -1.15 -2.90 -0.06; Hf -3.32 -0.30 0.74; Si 3.14 -0.92 -0.97; O 1.11 3.22 0.61; Si -1.37 1.41 2.87; Hf 2.81 -0.76 2.04"}, "cell 3": {"from_its_crystal_eV": -0.47, "film's_bonds_changed": {"broken": {"Hf–O": 1, "Si–O": 1}, "made": {"Hf–O": 1}}, "neighbours_Å": "O 2.12, O 2.22, O 2.24, O 2.38, O 2.42, O 2.42, O 2.58", "guest's_Bader_charge_e": 1.85, "cell's_moment_μB": 1.0, "guest's_Hirshfeld_moment_μB": 0.47, "highest_filled_level": {"over_the_film's_valence_edge_eV": 3.28, "share_on_the_guest": 0.44}, "atoms_within_3.6_Å_of_the_guest_xyz": "O 0.31 2.08 0.20; O 1.06 0.12 1.94; O -0.54 -1.30 -1.74; O 0.18 -2.26 0.71; O 1.96 -0.87 -1.11; O -2.32 0.67 -0.26; O -1.46 0.20 2.12; Si -0.15 -0.08 3.01; Hf 0.94 -2.67 -1.13; Si -2.79 0.71 1.30; Si 0.28 2.97 -1.11; Hf 1.77 0.38 -2.78; O 0.88 2.23 -2.46; O 3.35 0.35 0.83; Si 2.64 0.94 2.18"}}}, "+1": {"mean_from_its_crystal_eV": {"r²SCAN": -2.5, "r²SCAN+rVV10": -2.7, "PBEsol": -2.37}, "mean_from_the_free_atom_eV": {"r²SCAN": -6.51, "r²SCAN+rVV10": -6.89, "PBEsol": -6.9, "HSE06": -6.17, "DD-PBE0": -6.22}, "r²SCAN_lowest_sites": {"cell 1": {"from_its_crystal_eV": -2.96, "charge_correction_in_that_eV": 0.24, "film's_bonds_changed": {"broken": {"Hf–O": 4, "Si–O": 2}, "made": {"Hf–O": 4}}, "neighbours_Å": "O 1.98, O 2.00, O 2.31, O 2.39, Si 2.68, O 2.87", "guest's_Bader_charge_e": 2.02, "cell's_moment_μB": 0, "highest_filled_level": {"over_the_film's_valence_edge_eV": 1.43, "share_on_the_guest": 0.21}, "atoms_within_3.6_Å_of_the_guest_xyz": "O -1.24 0.85 1.29; O 0.47 1.77 -0.79; O 1.75 -1.14 -0.99; O 0.19 -2.29 0.64; Si 1.65 -0.02 2.12; O -2.60 -1.13 -0.47; O -0.14 -0.56 -3.08; Si -1.34 2.30 1.97; Si 0.15 3.30 -0.41; O -2.37 0.59 -2.40; O 2.64 -1.40 1.75; Si 2.95 -0.42 -1.82; Hf 2.22 -2.73 0.23"}, "cell 2": {"from_its_crystal_eV": -2.16, "charge_correction_in_that_eV": 0.25, "film's_bonds_changed": {"broken": {"Hf–O": 1, "Si–O": 1}, "made": {"Hf–O": 2}}, "neighbours_Å": "O 1.94, O 1.98, O 2.13, O 2.27, O 2.29", "guest's_Bader_charge_e": 2.1, "cell's_moment_μB": 0, "highest_filled_level": {"over_the_film's_valence_edge_eV": 1.29, "share_on_the_guest": 0.02}, "lowest_empty_level": {"over_the_film's_valence_edge_eV": 4.24, "share_on_the_guest": 0.51}, "atoms_within_3.6_Å_of_the_guest_xyz": "O 1.46 0.64 1.11; O -0.20 1.51 -1.26; O -1.40 0.62 1.48; O -1.76 -1.44 -0.08; O 0.49 -2.15 -0.61; Si -0.94 -2.85 -0.06; Hf -3.16 -0.28 0.76; Hf 2.62 2.12 0.19; O -3.17 1.27 -0.47; Si -1.21 1.48 2.88"}, "cell 3": {"from_its_crystal_eV": -2.39, "charge_correction_in_that_eV": 0.24, "film's_bonds_changed": {"broken": {"Hf–O": 3}, "made": {"Hf–O": 2}}, "neighbours_Å": "O 1.96, O 2.09, O 2.21, O 2.26, O 2.28, O 2.34", "guest's_Bader_charge_e": 2.13, "cell's_moment_μB": 0, "atoms_within_3.6_Å_of_the_guest_xyz": "O -0.49 1.89 0.16; O 1.82 0.98 -0.24; O -0.46 -0.35 2.14; O -0.94 -1.85 -0.88; O -2.26 0.17 -0.19; O 0.17 0.65 -2.24; Si -2.48 -1.31 -0.76; Hf 0.70 2.51 -1.38; O 0.89 -2.81 1.27; Hf -2.36 2.25 -0.50; O 1.51 -1.97 -2.35; Si 3.38 1.03 0.22"}}}, "+2": {"mean_from_its_crystal_eV": {"r²SCAN": -3.04, "r²SCAN+rVV10": -3.23, "PBEsol": -2.67}, "mean_from_the_free_atom_eV": {"r²SCAN": -7.05, "r²SCAN+rVV10": -7.42, "PBEsol": -7.2, "HSE06": -6.99, "DD-PBE0": -7.22}, "r²SCAN_lowest_sites": {"cell 1": {"from_its_crystal_eV": -3.07, "charge_correction_in_that_eV": 0.81, "film's_bonds_changed": {"broken": {"Hf–O": 4}, "made": {"Hf–O": 4}}, "neighbours_Å": "O 2.03, O 2.08, O 2.10, O 2.35, O 2.52, O 2.79", "guest's_Bader_charge_e": 1.93, "cell's_moment_μB": 1.0, "guest's_Hirshfeld_moment_μB": 0.4, "highest_filled_level": {"over_the_film's_valence_edge_eV": 2.81, "share_on_the_guest": 0.37}, "atoms_within_3.6_Å_of_the_guest_xyz": "O 1.38 0.00 1.49; O 0.54 -2.00 -0.28; O 1.11 1.50 -0.97; O -1.76 1.45 0.59; O -2.34 -0.90 0.31; O -1.79 -0.31 -2.12; Hf 2.50 -1.51 0.45; Si -3.00 0.43 1.07; Si -2.62 -1.43 -1.25; Si 1.16 3.05 -0.41; O 0.15 3.22 0.82; Si -0.44 -3.29 -0.57; Si -1.46 3.04 0.96; O -1.77 -2.81 -1.37"}, "cell 2": {"from_its_crystal_eV": -3.06, "charge_correction_in_that_eV": 0.66, "film's_bonds_changed": {"broken": {"Hf–O": 6}, "made": {"Hf–O": 3}}, "neighbours_Å": "O 2.10, O 2.22, O 2.27, O 2.33, O 2.61, O 2.69", "guest's_Bader_charge_e": 1.79, "cell's_moment_μB": 1.0, "guest's_Hirshfeld_moment_μB": 0.65, "highest_filled_level": {"over_the_film's_valence_edge_eV": 3.74, "share_on_the_guest": 0.62}, "atoms_within_3.6_Å_of_the_guest_xyz": "O -1.39 -1.30 -0.87; O -0.05 -1.69 1.44; O 1.27 -1.60 -0.98; O -1.59 1.36 -1.02; O -1.34 1.28 1.83; O 2.24 1.33 0.68; Hf -0.22 -2.91 -0.14; O 1.17 2.56 -1.17; Hf -2.85 -0.24 -1.56; O 1.86 -0.15 2.77; Si 2.18 1.31 2.32; Si 1.25 -2.19 -2.48; Si 2.64 2.34 -0.55"}, "cell 3": {"from_its_crystal_eV": -3.0, "charge_correction_in_that_eV": 0.87, "film's_bonds_changed": "none", "neighbours_Å": "O 2.17, O 2.20, O 2.31, O 2.40, O 2.59, O 2.83, O 2.86", "guest's_Bader_charge_e": 1.71, "cell's_moment_μB": 1.0, "guest's_Hirshfeld_moment_μB": 0.77, "highest_filled_level": {"over_the_film's_valence_edge_eV": 3.24, "share_on_the_guest": 0.75}, "atoms_within_3.6_Å_of_the_guest_xyz": "O -0.44 0.70 -2.00; O -0.41 -0.79 2.01; O 1.97 -1.20 -0.06; O 0.00 -1.91 -1.46; O -2.18 1.10 0.86; O 0.29 2.72 -0.72; O 0.21 1.93 2.09; Si 1.58 -2.29 -1.24; Hf -1.36 0.98 2.68; Si -0.06 2.27 -2.24; Hf -1.03 -1.13 -3.01; Si 0.43 -1.21 3.35"}}}, "+3": {"mean_from_its_crystal_eV": {"r²SCAN": -4.2, "r²SCAN+rVV10": -4.4, "PBEsol": -3.83}, "mean_from_the_free_atom_eV": {"r²SCAN": -8.21, "r²SCAN+rVV10": -8.59, "PBEsol": -8.36, "HSE06": -8.35, "DD-PBE0": -8.7}, "r²SCAN_lowest_sites": {"cell 1": {"from_its_crystal_eV": -4.28, "charge_correction_in_that_eV": 1.43, "film's_bonds_changed": {"broken": {"Hf–O": 4, "Si–O": 1}, "made": {"Hf–O": 3}}, "neighbours_Å": "O 1.98, O 2.05, O 2.19, O 2.27, O 2.44, O 2.47", "guest's_Bader_charge_e": 2.14, "cell's_moment_μB": 0, "lowest_empty_level": {"over_the_film's_valence_edge_eV": 3.35, "share_on_the_guest": 0.65}, "atoms_within_3.6_Å_of_the_guest_xyz": "O 1.78 0.85 0.16; O 0.15 -1.53 1.36; O 1.07 -1.02 -1.61; O -1.86 -0.27 -1.26; O -2.04 0.84 1.03; O -1.09 2.01 -0.95; Si -2.42 1.12 -0.52; O -0.45 -2.94 -0.78; Si 0.21 -3.06 0.69; Si 0.23 -2.38 -2.14; O -0.25 1.38 2.91; Hf 2.94 -0.05 -1.38; Hf 0.54 -0.74 3.41; Si -2.03 -0.67 -2.88"}, "cell 2": {"from_its_crystal_eV": -4.19, "charge_correction_in_that_eV": 1.49, "film's_bonds_changed": {"broken": {"Hf–O": 6}, "made": {"Hf–O": 3}}, "neighbours_Å": "O 1.96, O 2.10, O 2.16, O 2.23, O 2.49, O 2.71", "guest's_Bader_charge_e": 2.16, "cell's_moment_μB": 0, "lowest_empty_level": {"over_the_film's_valence_edge_eV": 3.24, "share_on_the_guest": 0.69}, "atoms_within_3.6_Å_of_the_guest_xyz": "O -1.33 -1.21 -0.77; O 0.03 -1.61 1.34; O 1.23 -1.47 -0.99; O -1.44 1.35 -1.05; O -1.23 1.26 1.76; O 2.27 1.34 0.64; Hf -0.21 -2.97 -0.15; O 1.27 2.57 -1.25; Hf -2.82 -0.20 -1.60; O 1.95 -0.16 2.71; Si 2.27 1.31 2.28; Si 1.27 -2.13 -2.48"}, "cell 3": {"from_its_crystal_eV": -4.13, "charge_correction_in_that_eV": 1.84, "film's_bonds_changed": {"broken": {"Hf–O": 2}, "made": {"Hf–O": 2}}, "neighbours_Å": "O 1.97, O 2.11, O 2.14, O 2.17, O 2.19, O 2.71", "guest's_Bader_charge_e": 2.15, "cell's_moment_μB": 0, "lowest_empty_level": {"over_the_film's_valence_edge_eV": 3.5, "share_on_the_guest": 0.57}, "atoms_within_3.6_Å_of_the_guest_xyz": "O 0.63 -1.30 -1.34; O -1.81 -0.99 -0.44; O -0.44 1.32 -1.62; O 0.15 -1.47 1.58; O 0.76 1.96 0.62; O 2.51 0.16 1.00; Si 2.38 1.81 0.89; Hf -1.09 -2.37 -1.88; Hf 0.12 0.39 -3.31; Hf -0.18 3.24 -0.76; O 2.09 0.52 -2.58; Si -3.34 -0.47 -0.16; Si 1.18 -2.74 1.71; O -3.28 0.91 0.66"}}}}, "doubts": ["Some of these results are doubtful; see the notes after them."], "notes_on_the_results": {"doubts": ["At charge 0 in cell 1, in r²SCAN, r²SCAN+rVV10, PBEsol, HSE06 and DD-PBE0, an electron lies in the film, away from the guest.", "At charge +1 in cell 3, in r²SCAN, r²SCAN+rVV10, PBEsol and HSE06, an electron lies in the film, away from the guest.", "At charge +2 in cell 2, the charge may only just stay at the guest, as it didn't in the search's first look, which can have been at another site."]}, "run_times": ["the guest's starting places, by geometry alone, 3 runs: 6 to 8 s each on 4 vCPUs (AMD EPYC 9755).", "relaxations with a learned potential, and not DFT, 24 runs (109 atoms): 5 to 16 s each on one shared H100.", "relaxations at each charge, in r²SCAN at the searches' cutoff, in our DFT code, 3 runs (109 atoms): 114 to 128 s each on one H100.", "relaxations at each charge, in r²SCAN at the searches' cutoff, in our DFT code, 14 runs (109 atoms): 188 to 2,216 s each on 4 vCPUs (AMD EPYC 9755).", "relaxations of the film with the guest taken out, in r²SCAN at the searches' cutoff, in our DFT code, 5 runs (108 atoms): 301 to 833 s each on 4 vCPUs (AMD EPYC 9755).", "single points in r²SCAN, with the search for lower states, in our DFT code, 4 runs (108 atoms): 88 to 247 s each on 8 vCPUs (AMD EPYC 9755).", "single points in r²SCAN, then r²SCAN+rVV10, then PBEsol, with the search for lower states, in our DFT code, 15 runs (108 to 109 atoms): 157 to 425 s each on 8 vCPUs (AMD EPYC, AMD EPYC 9755).", "single points in HSE06, then DD-PBE0, with the search for lower states, in our DFT code, 3 runs (108 atoms): 18 to 23 s each on one H200.", "single points in HSE06, then DD-PBE0, with the search for lower states, in our DFT code, 12 runs (109 atoms): 17 to 61 s each on one H100.", "the free atom in r²SCAN, in our DFT code (1 atoms): 70 s on 8 vCPUs (AMD EPYC).", "the free atom in r²SCAN+rVV10, in our DFT code (1 atoms): 98 s on 8 vCPUs (AMD EPYC).", "the free atom in PBEsol, in our DFT code (1 atoms): 54 s on 8 vCPUs (AMD EPYC).", "the free atom in HSE06, in our DFT code (1 atoms): 101 s on 8 vCPUs (AMD EPYC).", "the free atom in DD-PBE0, in our DFT code (1 atoms): 191 s on 8 vCPUs (AMD EPYC 9755).", "the guest's own crystal, relaxed in r²SCAN, in our DFT code (2 atoms): 36 s on 8 vCPUs (AMD EPYC).", "the guest's own crystal, relaxed in r²SCAN+rVV10, in our DFT code (2 atoms): 35 s on 8 vCPUs (AMD EPYC).", "the guest's own crystal, relaxed in PBEsol, in our DFT code (2 atoms): 18 s on 8 vCPUs (AMD EPYC)."]}